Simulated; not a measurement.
{"formula": "Y6NbO12", "space_group": "R-3", "property": "band gap and magnetic moments under pressure", "method": {"name": "r²SCAN, from cells of slightly less and more volume with the shape and atoms relaxed, at 0 K", "program": "dft", "known_error": "In our tests of r²SCAN on nine mostly stiff crystals without moments, the gap's dE/d ln V was on average 1.0 eV from the measured one and its dE/dP 7 meV per GPa, though a soft crystal's error per GPa can be many times that, and those tests say nothing of a magnet's slopes."}, "notes": ["The remaining notes are on the crystal's structure and ground state.", "Where the moments lie on non-metals, the gap in r²SCAN can be far narrower than a hybrid functional's.", "r²SCAN can choose the wrong magnetic order, or give one to a crystal that really has none."], "caution": "Some of these results are doubtful; see the notes after them.", "values": {"gap_slope_with_pressure_meV_per_GPa": 2.9, "gap_slope_with_log_volume_eV": -0.47, "least_direct_gap_slope_with_log_volume_eV": -0.28, "log_moment_slope_with_log_volume": 0.15, "hydrostatic_bulk_modulus_GPa": 162}, "structure": {"cell": {"a": 9.787, "c": 9.3}, "sites": [["Y", "18f", 0.0515, 0.2609, 0.6499], ["Nb", "3a", 0, 0, 0], ["O", "18f", 0.0402, 0.2255, 0.3996], ["O", "18f", 0.0405, 0.1925, 0.8894]], "relaxed_in": "r²SCAN", "starting_structure": "a calculated one from the Alexandria database"}, "ground_state": {"method": "r²SCAN", "program": "dft", "energy_above_hull_meV_per_atom": 25, "band_gap_eV": 0.65, "magnetic_order": "antiferromagnetic"}, "notes_on_the_results": {"notes": ["With 2% less and more volume (steps of 0.02 in ln V), and the shape and atoms relaxed, in the same magnetic order, the pressure changes by +3.38 and −3.09 GPa, which is a bulk modulus of 162 GPa. Each 1% of volume changes a by 0.32%, as a mean over directions in its plane, and c by 0.36%.", "The r²SCAN gap changes by +10 meV when squeezed and by −9 meV when stretched, so dE/d ln V is −0.47 eV and dE/dP is 2.9 meV per GPa.", "The least direct gap changes by +6 meV when squeezed and by −5 meV when stretched, so its dE/d ln V is −0.28 eV and its dE/dP is 1.8 meV per GPa.", "The integral of the spin density's size, which is 0.06 μB per atom, changes by −0.30% when squeezed and by +0.30% when stretched, so d ln m/d ln V is 0.15.", "A slope of under 1 eV in the volume is within the method's error, so even its sign is unsure.", "The remaining notes are on the crystal's structure and ground state.", "In its magnetic order, a distortion strains the crystal by up to 2.1% and shifts atoms by up to 0.09 Å, which is averaged out in the structure that is given."]}, "run_times": {"this_property": ["r²SCAN relaxation in a fixed cell, 9 runs (38 atoms, 100 k-points, spin-polarised): from 1.9 min (3 steps) to 6.7 min (6 steps) on 16 vCPUs, summing to 32 min.", "r²SCAN single point with band energies, 3 runs (38 atoms, 100 k-points, bands at 63 k-points, spin-polarised): 62 s to 3.1 min each on 16 vCPUs (AMD EPYC), summing to 5.5 min.", "Together these used 10 vCPU-hours."]}}